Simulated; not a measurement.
{"material": "amorphous Al₀.₆Si₀.₄O₁.₇ on InAlAs₂", "family": "amorphous insulators on silicon, germanium and other cubic channels", "design": {"channel": "InAlAs2", "host": "Al", "guest": "Si", "share": 0.4, "nitrogen": 0}, "what": "one cell of amorphous Al₀.₆Si₀.₄O₁.₇", "formula": "Al26O73Si17", "method": "Quenched from the melt with the learned potential PET-MAD, which also gave the vibrations, and relaxed with its cell in r²SCAN (our DFT code). The gap with vibrations is from one snapshot, so its difference from the gap at rest is noisy. A gap is at Γ. It passes over one filled level for every 20 anions, and up to as many empty ones that are spread over fewer than ten atoms. The optical permittivity is from r²SCAN in VASP.", "check_against_measurements": {"summary": "This method failed its check, against internal photoemission from one group on 12 channels and photoemission from seven groups on silicon. Between channels, a change in the insulator's conduction edge over the channel's valence edge was 0.68 eV off (root mean square), where 0.5 was allowed and predicting no change gives 0.70. A change of insulator was 0.69 eV off for electrons, against 0.64, and 0.87 for holes, against 0.92. Without silica, both were about twice as far off as predicting no change. Against internal photoemission, the conduction edges of insulators other than silica lay 0.5 eV too low on silicon, on average, and 0.5 eV too high on germanium. Barriers for holes were 0.7 eV too high on average, and Al₂O₃'s and HfO₂'s on silicon 0.9 to 2.3 eV too high. Nine of the alloy channels weren't compared, SiGe among them. The channel's gap, which the barrier for electrons subtracts, is unchecked, as are the density, the permittivity and the bonds.", "properties": {}}, "caveats": ["By our own rule, a cell is partly crystallised if its cations' strongest Bragg peak is over half a perfect crystal's. Glassy ones have 0.15 to 0.4 of it, and some lie between.", "The hybrid's gaps of these glasses can miss those of real films by about 2 eV either way. Silica's is 9.9 eV against a measured 8.9 (Afanas'ev and Stesmans, 2000)."], "quench_ps": 13.8, "partly_crystallised": false, "density_g_cm3": 2.255, "optical_permittivity_zz": 2.192, "gap_ev": {"r2scan": 4.991, "hse06": 6.058, "dielectric_dependent_pbe0": 8.932, "dielectric_dependent_pbe0_with_vibrations": 8.395}, "cations": {"Al": {"anions_around": 4.269, "median_bond_angstrom": 1.793}, "Si": {"anions_around": 4.0, "median_bond_angstrom": 1.624}}, "largest_force_left_ev_angstrom": 0.053, "structure_from_learned_potential": {"lattice_angstrom": [[11.989, 0.0, 0.0], [0.0, 11.989, 0.0], [0.0, 0.0, 11.989]], "sites_fractional": [["O", 0.1431, 0.8799, 0.9282], ["Si", 0.7634, 0.6178, 0.627], ["O", 0.7958, 0.6108, 0.0728], ["Al", 0.2091, 0.2452, 0.8846], ["Al", 0.9402, 0.068, 0.0959], ["O", 0.8094, 0.0976, 0.0248], ["O", 0.9768, 0.8784, 0.7871], ["Al", 0.8116, 0.4531, 0.7704], ["Al", 0.4827, 0.4318, 0.4076], ["O", 0.6909, 0.5687, 0.7312], ["O", 0.6237, 0.4501, 0.3612], ["O", 0.9248, 0.9961, 0.2371], ["O", 0.291, 0.3442, 0.8284], ["O", 0.0895, 0.4945, 0.5546], ["Si", 0.579, 0.9806, 0.1074], ["O", 0.0712, 0.1155, 0.1097], ["O", 0.6677, 0.6596, 0.2781], ["Al", 0.7844, 0.9834, 0.9328], ["O", 0.937, 0.9487, 0.9936], ["O", 0.2257, 0.9644, 0.7275], ["O", 0.5146, 0.0762, 0.6505], ["Si", 0.7368, 0.3706, 0.3364], ["O", 0.444, 0.1204, 0.8627], ["Al", 0.2737, 0.8448, 0.6371], ["O", 0.3971, 0.3515, 0.3303], ["O", 0.794, 0.0201, 0.7911], ["Al", 0.1214, 0.1586, 0.4559], ["Al", 0.9131, 0.8613, 0.2939], ["O", 0.0829, 0.5143, 0.9086], ["Si", 0.6007, 0.088, 0.5501], ["O", 0.1637, 0.6492, 0.4186], ["Al", 0.4241, 0.3857, 0.8228], ["Si", 0.0978, 0.7602, 0.4556], ["O", 0.3454, 0.9336, 0.9205], ["O", 0.6467, 0.2178, 0.5598], ["Al", 0.7916, 0.2668, 0.572], ["O", 0.9949, 0.72, 0.5416], ["O", 0.6607, 0.2754, 0.0423], ["O", 0.4096, 0.8625, 0.5981], ["O", 0.0016, 0.1501, 0.3829], ["Si", 0.1989, 0.0976, 0.6946], ["O", 0.872, 0.1885, 0.197], ["Si", 0.8244, 0.0345, 0.6623], ["O", 0.2073, 0.4427, 0.3749], ["Al", 0.6207, 0.8267, 0.8853], ["O", 0.1389, 0.1531, 0.7983], ["Al", 0.0065, 0.6279, 0.8703], ["Al", 0.5918, 0.3339, 0.6392], ["O", 0.8022, 0.7481, 0.6387], ["O", 0.8657, 0.1557, 0.625], ["O", 0.1757, 0.8377, 0.5321], ["O", 0.6516, 0.077, 0.18], ["Si", 0.615, 0.3948, 0.0091], ["Al", 0.7395, 0.1899, 0.1228], ["O", 0.6288, 0.9589, 0.9777], ["O", 0.7343, 0.3583, 0.6798], ["O", 0.0199, 0.6757, 0.7356], ["O", 0.4646, 0.5031, 0.7441], ["O", 0.6806, 0.2608, 0.2767], ["Al", 0.3765, 0.0644, 0.9786], ["Si", 0.5284, 0.8117, 0.6311], ["O", 0.2684, 0.775, 0.7687], ["O", 0.5697, 0.6932, 0.9006], ["O", 0.7872, 0.8465, 0.3794], ["O", 0.5875, 0.8559, 0.7453], ["O", 0.7214, 0.445, 0.9235], ["Si", 0.441, 0.1515, 0.7358], ["O", 0.129, 0.0963, 0.5817], ["O", 0.2688, 0.1679, 0.0003], ["Al", 0.8423, 0.7529, 0.0365], ["Al", 0.7134, 0.5486, 0.1883], ["Al", 0.0064, 0.588, 0.6176], ["O", 0.6153, 0.4828, 0.1096], ["O", 0.9313, 0.3757, 0.8209], ["O", 0.7879, 0.0926, 0.3797], ["O", 0.8855, 0.9266, 0.5977], ["O", 0.8657, 0.5778, 0.872], ["O", 0.2319, 0.2273, 0.4064], ["Al", 0.6564, 0.122, 0.3232], ["Si", 0.012, 0.8692, 0.9137], ["Al", 0.7052, 0.8015, 0.2586], ["Si", 0.1953, 0.5288, 0.4773], ["O", 0.8361, 0.7978, 0.1784], ["O", 0.9789, 0.7416, 0.9675], ["O", 0.4972, 0.279, 0.735], ["Si", 0.8989, 0.1145, 0.3086], ["O", 0.0996, 0.304, 0.9725], ["O", 0.6055, 0.8713, 0.1834], ["O", 0.4804, 0.5808, 0.4397], ["O", 0.8015, 0.4535, 0.2532], ["O", 0.7079, 0.0073, 0.5832], ["O", 0.5071, 0.6753, 0.6531], ["O", 0.8718, 0.5342, 0.6466], ["Al", 0.6194, 0.5985, 0.4045], ["Al", 0.4398, 0.5495, 0.5932], ["Al", 0.754, 0.8619, 0.5295], ["Si", 0.0127, 0.4001, 0.9277], ["O", 0.9207, 0.4295, 0.0296], ["O", 0.4565, 0.0291, 0.0951], ["O", 0.7172, 0.6019, 0.5057], ["O", 0.7677, 0.8246, 0.9329], ["O", 0.301, 0.5398, 0.5588], ["O", 0.3206, 0.1542, 0.6757], ["O", 0.5076, 0.4124, 0.5526], ["Al", 0.9457, 0.801, 0.6679], ["Al", 0.5552, 0.6135, 0.7837], ["O", 0.2167, 0.3015, 0.201], ["O", 0.0353, 0.8201, 0.353], ["Al", 0.1642, 0.2199, 0.0961], ["Si", 0.2506, 0.8835, 0.8456], ["Si", 0.8252, 0.511, 0.9827], ["Si", 0.2633, 0.3295, 0.3234], ["O", 0.504, 0.3975, 0.9402], ["O", 0.8046, 0.338, 0.4474], ["O", 0.5645, 0.0725, 0.4231], ["O", 0.6143, 0.8178, 0.5258]]}, "structure_after_r2scan": {"lattice_angstrom": [[12.155, 0.176, -0.36], [0.176, 12.179, -0.077], [-0.36, -0.077, 11.687]], "sites_fractional": [["O", 0.1463, 0.8748, 0.938], ["Si", 0.7615, 0.6204, 0.6247], ["O", 0.8054, 0.61, 0.0805], ["Al", 0.2146, 0.2541, 0.8793], ["Al", 0.9428, 0.0656, 0.0993], ["O", 0.8109, 0.0911, 0.0225], ["O", 0.9761, 0.8721, 0.794], ["Al", 0.8094, 0.4569, 0.7684], ["Al", 0.4812, 0.4331, 0.3968], ["O", 0.6938, 0.572, 0.7288], ["O", 0.6183, 0.4519, 0.3531], ["O", 0.9263, 0.9998, 0.2445], ["O", 0.2945, 0.35, 0.8269], ["O", 0.093, 0.4958, 0.5618], ["Si", 0.5843, 0.9849, 0.1057], ["O", 0.0711, 0.1139, 0.1026], ["O", 0.6648, 0.6619, 0.2733], ["Al", 0.7861, 0.975, 0.9341], ["O", 0.9403, 0.941, 0.0038], ["O", 0.2245, 0.9639, 0.7344], ["O", 0.5138, 0.0782, 0.6422], ["Si", 0.733, 0.3727, 0.3388], ["O", 0.4456, 0.1199, 0.8595], ["Al", 0.2731, 0.8415, 0.6449], ["O", 0.3904, 0.3515, 0.3261], ["O", 0.7922, 0.013, 0.7922], ["Al", 0.1301, 0.1599, 0.4522], ["Al", 0.9042, 0.8685, 0.3002], ["O", 0.0828, 0.5109, 0.9158], ["Si", 0.5985, 0.0908, 0.5449], ["O", 0.1493, 0.6419, 0.4159], ["Al", 0.4242, 0.3898, 0.8146], ["Si", 0.0884, 0.7525, 0.4593], ["O", 0.3431, 0.9408, 0.9336], ["O", 0.6437, 0.2168, 0.5632], ["Al", 0.7862, 0.2631, 0.5805], ["O", 0.9877, 0.7147, 0.5417], ["O", 0.6736, 0.2789, 0.0326], ["O", 0.402, 0.8601, 0.5979], ["O", 0.0048, 0.162, 0.3848], ["Si", 0.2024, 0.0935, 0.6912], ["O", 0.8738, 0.1896, 0.1968], ["Si", 0.822, 0.03, 0.6635], ["O", 0.2001, 0.4369, 0.3775], ["Al", 0.6235, 0.8241, 0.8868], ["O", 0.1459, 0.1626, 0.7879], ["Al", 0.0066, 0.6254, 0.8783], ["Al", 0.5879, 0.3337, 0.64], ["O", 0.7993, 0.7479, 0.6396], ["O", 0.8605, 0.15, 0.633], ["O", 0.1683, 0.8231, 0.543], ["O", 0.6631, 0.0776, 0.1763], ["Si", 0.6259, 0.3978, 0.0031], ["Al", 0.7437, 0.1861, 0.1163], ["O", 0.6309, 0.9551, 0.9768], ["O", 0.729, 0.3584, 0.6851], ["O", 0.016, 0.6712, 0.7413], ["O", 0.471, 0.504, 0.7388], ["O", 0.6816, 0.264, 0.2732], ["Al", 0.3796, 0.0725, 0.9774], ["Si", 0.524, 0.8109, 0.6267], ["O", 0.2747, 0.7774, 0.7803], ["O", 0.5766, 0.6932, 0.9014], ["O", 0.7814, 0.8502, 0.382], ["O", 0.5861, 0.8549, 0.7444], ["O", 0.7275, 0.4496, 0.9217], ["Si", 0.4412, 0.1514, 0.7294], ["O", 0.1345, 0.0837, 0.571], ["O", 0.2711, 0.1722, 0.9981], ["Al", 0.8477, 0.7496, 0.0405], ["Al", 0.7216, 0.552, 0.1902], ["Al", 0.0025, 0.5847, 0.6189], ["O", 0.6261, 0.4852, 0.106], ["O", 0.9301, 0.3787, 0.8181], ["O", 0.7939, 0.1, 0.3845], ["O", 0.88, 0.9218, 0.5991], ["O", 0.8676, 0.5793, 0.8774], ["O", 0.2383, 0.2268, 0.4103], ["Al", 0.6621, 0.1286, 0.3205], ["Si", 0.0159, 0.8632, 0.9246], ["Al", 0.7018, 0.8008, 0.2576], ["Si", 0.1901, 0.5267, 0.4791], ["O", 0.83, 0.801, 0.1811], ["O", 0.9839, 0.7385, 0.9779], ["O", 0.4901, 0.2786, 0.7267], ["Si", 0.9002, 0.1196, 0.3135], ["O", 0.1034, 0.303, 0.9673], ["O", 0.6021, 0.8767, 0.1839], ["O", 0.474, 0.5804, 0.4276], ["O", 0.8018, 0.4548, 0.2657], ["O", 0.7039, 0.0066, 0.5797], ["O", 0.5076, 0.6756, 0.647], ["O", 0.8692, 0.5346, 0.6441], ["Al", 0.6095, 0.5995, 0.3943], ["Al", 0.4413, 0.5517, 0.5842], ["Al", 0.7447, 0.8609, 0.5315], ["Si", 0.0142, 0.4003, 0.9291], ["O", 0.9285, 0.4282, 0.0341], ["O", 0.4666, 0.0437, 0.0961], ["O", 0.7088, 0.6065, 0.5004], ["O", 0.7706, 0.8209, 0.933], ["O", 0.3019, 0.5429, 0.5566], ["O", 0.3196, 0.1471, 0.6678], ["O", 0.5093, 0.4154, 0.5455], ["Al", 0.9428, 0.7966, 0.6704], ["Al", 0.56, 0.6131, 0.7814], ["O", 0.2083, 0.2975, 0.1994], ["O", 0.0267, 0.8183, 0.3557], ["Al", 0.1616, 0.2145, 0.0892], ["Si", 0.2502, 0.8848, 0.8569], ["Si", 0.8317, 0.5115, 0.9872], ["Si", 0.2596, 0.3273, 0.3245], ["O", 0.512, 0.3994, 0.9331], ["O", 0.7966, 0.3378, 0.4577], ["O", 0.5672, 0.08, 0.411], ["O", 0.6059, 0.8204, 0.522]]}, "run_times": ["r²SCAN and HSE06 on the channel's crystal in our DFT code (8 atoms): 322 s on 16 vCPUs (Intel Xeon).", "melt, quench and vibrations of the glass with PET-MAD, 6 runs (116 atoms): 2,317 to 2,415 s each on 4 vCPUs (AMD EPYC).", "r²SCAN relaxation of the glass in our DFT code, 6 runs (116 atoms): 118 to 211 s each on 16 vCPUs (AMD EPYC, Intel Xeon).", "levels of the glass in our DFT code, once with HSE06 and twice with dielectric-dependent PBE0, 6 runs (116 atoms): 167 to 314 s each on 16 vCPUs (AMD EPYC, Intel Xeon).", "melt and quench of the insulator on the channel with PET-MAD, 10 runs (262 atoms): 750 to 1,568 s each on 16 vCPUs (AMD EPYC, Intel Xeon).", "r²SCAN relaxation of the stack in our DFT code, 10 runs (262 atoms): 195 to 377 s each on 16 vCPUs (AMD EPYC, Intel Xeon)."]}